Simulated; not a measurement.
{"formula": "TmYCr2O8", "space_group": "F222", "property": "magnetic ground state among collinear orders", "method": {"name": "r²SCAN+U (U = 1 eV on Cr)", "program": "our DFT code", "known_error": "On oxides and halides with a U in our tests, it told rightly whether a magnet has a net moment or is an antiferromagnet in 158 of 184, missed measured ordered moments by 0.3 μB on average, and gave an order to 10 of 11 that really have none. Its competing phases and elements may have used any of our builds. Put on one zero, their energies agreed within 0.13 meV per atom in nine of ten, but about one magnetic run in fifty ended in another state."}, "notes": ["The moments are spins alone, and a site's is that within a sphere whose radius is about 0.4 of its atom's shortest bond.", "A label such as Cr1 counts that element's sites, in the structure's order.", "Tm is calculated as trivalent, with its 4f electrons held in the core, so their moment and levels are left out. Its PAW file is pslibrary's, regenerated with an added f projector that was set by agreement with VASP.", "Tm's empty 4f level may really lie below the conduction band, and narrow the gap.", "With a U, an order of the d orbitals can distort a crystal far more than it really does."], "caution": "Some of these results are doubtful; see the notes after them.", "values": {"magnetic_order_without_4f_moments": "ferromagnetic", "kind_of_order_is_decided_in_this_method": true, "net_moment_without_4f_moments_μB_per_formula_unit": 2.0, "magnetisation_without_4f_moments_T": 0.15, "site_moments_without_4f_moments_μB": {"Cr1": 0.8, "Cr2": 0.81}, "list_of_orders": [{"order": "parallel spins", "energy_meV_per_magnetic_atom": 0}, {"order": "spins opposed in 1/4 of the Cr1–Cr2 pairs at 3.86 Å, half of the Cr1–Cr1 pairs at 5.87 Å and half at 5.89 Å", "energy_meV_per_magnetic_atom": 5.1}, {"order": "spins opposed in half of the Cr1–Cr2 pairs at 3.86 Å, all of the Cr1–Cr1 pairs at 5.87 Å and none at 5.89 Å", "energy_meV_per_magnetic_atom": 8.6}, {"order": "spins opposed in all of the Cr1–Cr2 pairs at 3.86 Å, none of the Cr1–Cr1 pairs at 5.87 Å and none at 5.89 Å", "energy_meV_per_magnetic_atom": 16.0}]}, "structure": {"cell": {"a": 6.208, "b": 9.967, "c": 10.011}, "sites": [["Tm", "4a", 0, 0, 0], ["Y", "4c", 0.25, 0.25, 0.25], ["Cr", "4b", 0, 0, 0.5], ["Cr", "4d", 0.25, 0.25, 0.75], ["O", "16k", 0.0769, 0.1593, 0.8448], ["O", "16k", 0.1768, 0.0939, 0.4117]], "relaxed_in": "r²SCAN+U (U = 1 eV on Cr)", "starting_structure": "a calculated one from the Alexandria database"}, "ground_state": {"method": "r²SCAN+U", "program": "our DFT code", "energy_above_hull_meV_per_atom": 3}, "notes_on_the_results": {"notes": ["By their coarse meshes of k-points, the list's energies can be several meV off.", "The crystal's structure is within 0.1 Å of space group I-4m2.", "The crystal's relaxation began in space group I-4m2 with 12 atoms in the primitive cell, and didn't keep that symmetry.", "This is the lowest state found from 13 collinear starts. The list's distances and energies, per Cr, are from rougher runs with fewer k-points, on the structure relaxed from parallel spins. With the two compared states relaxed and with the full k-points, the best other state lies 5.0 meV per Cr higher. The list leaves out further states, from +8.7 up.", "The electrons with a U may settle in several states, and this is the lowest that a search found in this cell. The orbitals with a U have less symmetry than the starting structure, and the atoms were free to follow. A run that starts from free atoms' orbitals, with high parallel spins, ends instead in a metal. That lies 4 meV per atom above the lowest state that a search of the orbitals finds, with both on a starting guess that a learned potential had relaxed and DFT hadn't.", "In our tests on oxides of tetravalent or pentavalent Cr, so narrow a gap in r²SCAN with a U was typically a quarter of HSE06's. So it may be several times too narrow, though the only one that we could set against measurement was too wide."]}}